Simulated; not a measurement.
{"series": "The ions of RuHₙ(CO)2, in the gas", "what_changes": "the number of H ligands, n", "about": "These values are gathered from the members' own records, and the series may have further members that aren't given here. A pair of members is compared in the methods that have both. The methods disagree on it if two put it in opposite orders, each by more than any stated margin, and it's otherwise too close to tell if one is within that margin. Signs are counted likewise. A percentage is null where the mean size is within the margin. Agreement between methods doesn't show that they're right.", "quantities": [{"quantity": "the vertical ionisation energy, in eV", "methods_and_checks": ["Single points in PySCF, in a triple-zeta basis with diffuse functions (quadruple zeta for CCSD(T)), on ωB97X-D3(BJ) structures, with a shared spin–orbit shift and, unless the value is vertical, zero-point energy. A member may never have been made. The check that follows covers only the members that are marked as within it. On 24 measured vertical ionisation energies of transition metals' compounds (d⁰ and d¹⁰ halides and oxides, metallocenes and two carbonyls), ωB97M-V is off by a mean of 0.22 eV (2.3%), which passes the limit of 5% that was set beforehand, as do its trends."], "members": [{"member": "Ru(CO)2", "ωB97M-V": 7.45, "PBE0-D3(BJ)": 7.56, "r²SCAN-D4": 7.63, "B2GP-PLYP-D3(BJ)": 7.89, "CCSD(T)": 7.74}, {"member": "RuH(CO)2", "ωB97M-V": 8.12, "PBE0-D3(BJ)": 8.23, "r²SCAN-D4": 8.38, "B2GP-PLYP-D3(BJ)": 8.31, "CCSD(T)": 8.17}, {"member": "RuH2(CO)2", "ωB97M-V": 8.6, "PBE0-D3(BJ)": 8.7, "r²SCAN-D4": 8.8, "B2GP-PLYP-D3(BJ)": 8.81, "CCSD(T)": 8.72}], "agreement": {"margin": 0.05, "all methods": {"on_each_member's_sign": {"agree": 3, "disagree": 0}, "on_each_pair's_order": {"agree": 3, "disagree": 0}}, "PBE0-D3(BJ) against ωB97M-V": {"on_each_member's_sign": {"agree": 3, "disagree": 0}, "on_each_pair's_order": {"agree": 3, "disagree": 0}, "mean_difference": 0.107, "mean_absolute_difference_as_percent_of_the_mean_size": 1.3, "mean_absolute_difference_in_changes_between_members_as_percent_of_their_mean_size": 0.9}, "r²SCAN-D4 against ωB97M-V": {"on_each_member's_sign": {"agree": 3, "disagree": 0}, "on_each_pair's_order": {"agree": 3, "disagree": 0}, "mean_difference": 0.213, "mean_absolute_difference_as_percent_of_the_mean_size": 2.6, "mean_absolute_difference_in_changes_between_members_as_percent_of_their_mean_size": 7.0}, "B2GP-PLYP-D3(BJ) against ωB97M-V": {"on_each_member's_sign": {"agree": 3, "disagree": 0}, "on_each_pair's_order": {"agree": 3, "disagree": 0}, "mean_difference": 0.28, "mean_absolute_difference_as_percent_of_the_mean_size": 3.5, "mean_absolute_difference_in_changes_between_members_as_percent_of_their_mean_size": 21.7}, "CCSD(T) against ωB97M-V": {"on_each_member's_sign": {"agree": 3, "disagree": 0}, "on_each_pair's_order": {"agree": 3, "disagree": 0}, "mean_difference": 0.153, "mean_absolute_difference_as_percent_of_the_mean_size": 1.9, "mean_absolute_difference_in_changes_between_members_as_percent_of_their_mean_size": 20.9}}}, {"quantity": "the adiabatic ionisation energy, in eV", "methods_and_checks": ["Single points in PySCF, in a triple-zeta basis with diffuse functions (quadruple zeta for CCSD(T)), on ωB97X-D3(BJ) structures, with a shared spin–orbit shift and, unless the value is vertical, zero-point energy. A member may never have been made. Each ion has the lowest form that any start reached. Other isomers weren't searched for, and may lie lower. The check that follows covers only the members that are marked as within it. On 23 measured adiabatic ionisation energies of transition metals' compounds (small oxides, carbonyls, Cp compounds and three monofluorides), ωB97M-V is off by a mean of 0.22 eV (2.9%), which passes the limit of 5% that was set beforehand, as do its trends."], "members": [{"member": "Ru(CO)2", "note": "ωB97M-V is 0.42 eV from CCSD(T) for this value, so the main value is unsure.", "ωB97M-V": 7.21, "PBE0-D3(BJ)": 7.44, "r²SCAN-D4": 7.6, "B2GP-PLYP-D3(BJ)": 7.82, "CCSD(T)": 7.63}, {"member": "RuH(CO)2", "ωB97M-V": 7.34, "PBE0-D3(BJ)": 7.43, "r²SCAN-D4": 7.46, "B2GP-PLYP-D3(BJ)": 7.41, "CCSD(T)": 7.33}, {"member": "RuH2(CO)2", "note": "RuH2(CO)2⁺ has 1 new H–H contact at a bonding distance (0.93 Å). So this value isn't comparable with an intact ion's.", "ωB97M-V": 7.95, "PBE0-D3(BJ)": 8.16, "r²SCAN-D4": 8.41, "B2GP-PLYP-D3(BJ)": 8.34, "CCSD(T)": 8.26}], "agreement": {"margin": 0.05, "all methods": {"on_each_member's_sign": {"agree": 3, "disagree": 0}, "on_each_pair's_order": {"agree": 2, "disagree": 1}}, "PBE0-D3(BJ) against ωB97M-V": {"on_each_member's_sign": {"agree": 3, "disagree": 0}, "on_each_pair's_order": {"agree": 2, "disagree": 0, "too_close_to_tell": 1}, "mean_difference": 0.177, "mean_absolute_difference_as_percent_of_the_mean_size": 2.4, "mean_absolute_difference_in_changes_between_members_as_percent_of_their_mean_size": 18.9}, "r²SCAN-D4 against ωB97M-V": {"on_each_member's_sign": {"agree": 3, "disagree": 0}, "on_each_pair's_order": {"agree": 2, "disagree": 1}, "mean_difference": 0.323, "mean_absolute_difference_as_percent_of_the_mean_size": 4.3, "mean_absolute_difference_in_changes_between_members_as_percent_of_their_mean_size": 45.9}, "B2GP-PLYP-D3(BJ) against ωB97M-V": {"on_each_member's_sign": {"agree": 3, "disagree": 0}, "on_each_pair's_order": {"agree": 2, "disagree": 1}, "mean_difference": 0.357, "mean_absolute_difference_as_percent_of_the_mean_size": 4.8, "mean_absolute_difference_in_changes_between_members_as_percent_of_their_mean_size": 73.0}, "CCSD(T) against ωB97M-V": {"on_each_member's_sign": {"agree": 3, "disagree": 0}, "on_each_pair's_order": {"agree": 2, "disagree": 1}, "mean_difference": 0.24, "mean_absolute_difference_as_percent_of_the_mean_size": 3.3, "mean_absolute_difference_in_changes_between_members_as_percent_of_their_mean_size": 58.1}}}, {"quantity": "the adiabatic electron affinity, in eV", "methods_and_checks": ["Single points in PySCF, in a triple-zeta basis with diffuse functions (quadruple zeta for CCSD(T)), on ωB97X-D3(BJ) structures, with a shared spin–orbit shift and, unless the value is vertical, zero-point energy. A member may never have been made. Each ion has the lowest form that any start reached. Other isomers weren't searched for, and may lie lower. The check that follows covers only the members that are marked as within it. On 36 measured adiabatic electron affinities of transition metals' compounds (mostly oxides and carbonyls, with only two halides), ωB97M-V is off by a mean of 0.20 eV (9.8%), which passes the limit of 12% that was set beforehand, as do its trends."], "members": [{"member": "Ru(CO)2", "ωB97M-V": 1.18, "PBE0-D3(BJ)": 1.37, "r²SCAN-D4": 1.5, "B2GP-PLYP-D3(BJ)": 1.38, "CCSD(T)": 1.32}, {"member": "RuH(CO)2", "note": "ωB97M-V is 0.46 eV from CCSD(T) for this value, so the main value is unsure.", "ωB97M-V": 1.52, "PBE0-D3(BJ)": 1.67, "r²SCAN-D4": 1.84, "B2GP-PLYP-D3(BJ)": 2.2, "CCSD(T)": 1.98}, {"member": "RuH2(CO)2", "ωB97M-V": 1.4, "PBE0-D3(BJ)": 1.5, "r²SCAN-D4": 1.6, "B2GP-PLYP-D3(BJ)": 1.57, "CCSD(T)": 1.47}], "agreement": {"margin": 0.05, "all methods": {"on_each_member's_sign": {"agree": 3, "disagree": 0}, "on_each_pair's_order": {"agree": 3, "disagree": 0}}, "PBE0-D3(BJ) against ωB97M-V": {"on_each_member's_sign": {"agree": 3, "disagree": 0}, "on_each_pair's_order": {"agree": 3, "disagree": 0}, "mean_difference": 0.147, "mean_absolute_difference_as_percent_of_the_mean_size": 10.7, "mean_absolute_difference_in_changes_between_members_as_percent_of_their_mean_size": 26.5}, "r²SCAN-D4 against ωB97M-V": {"on_each_member's_sign": {"agree": 3, "disagree": 0}, "on_each_pair's_order": {"agree": 3, "disagree": 0}, "mean_difference": 0.28, "mean_absolute_difference_as_percent_of_the_mean_size": 20.5, "mean_absolute_difference_in_changes_between_members_as_percent_of_their_mean_size": 35.3}, "B2GP-PLYP-D3(BJ) against ωB97M-V": {"on_each_member's_sign": {"agree": 3, "disagree": 0}, "on_each_pair's_order": {"agree": 3, "disagree": 0}, "mean_difference": 0.35, "mean_absolute_difference_as_percent_of_the_mean_size": 25.6, "mean_absolute_difference_in_changes_between_members_as_percent_of_their_mean_size": 150.0}, "CCSD(T) against ωB97M-V": {"on_each_member's_sign": {"agree": 3, "disagree": 0}, "on_each_pair's_order": {"agree": 3, "disagree": 0}, "mean_difference": 0.223, "mean_absolute_difference_as_percent_of_the_mean_size": 16.3, "mean_absolute_difference_in_changes_between_members_as_percent_of_their_mean_size": 114.7}}}, {"quantity": "the peak of the total cross section for ionisation by electrons, in Å²", "methods_and_checks": ["The binary-encounter-Bethe (BEB) model, on PySCF's Hartree–Fock orbitals with its threshold moved to DFT's ionisation energy, or on G₀W₀'s levels from ωB97X-D3(BJ). Both have core potentials beyond Ne. On 1 measured peak cross section of a transition metal's compound, BEB on Hartree–Fock's levels is off by 0.30 Å² (2.0%), but that is too few to judge."], "members": [{"member": "Ru(CO)2", "BEB on Hartree–Fock's levels": 11.6, "BEB on G₀W₀'s levels": 13.5}, {"member": "RuH(CO)2", "BEB on Hartree–Fock's levels": 11.8, "BEB on G₀W₀'s levels": 13.5}, {"member": "RuH2(CO)2", "BEB on Hartree–Fock's levels": 12.2, "BEB on G₀W₀'s levels": 13.5}], "agreement": {"BEB on G₀W₀'s levels against BEB on Hartree–Fock's levels": {"on_each_member's_sign": {"agree": 3, "disagree": 0}, "on_each_pair's_order": {"agree": 0, "disagree": 0, "too_close_to_tell": 3}, "mean_difference": 1.63, "mean_absolute_difference_as_percent_of_the_mean_size": 13.8, "mean_absolute_difference_in_changes_between_members_as_percent_of_their_mean_size": 100.0}}}, {"quantity": "the mean static electronic polarisability, in Å³", "methods_and_checks": ["ωB97M-V without its VV10 term, in PySCF, with all electrons in x2c-TZVPPall and diffuse functions. The polarisability is the electronic part alone, from the dipole in small static fields. The check that follows covers only the members that are marked as within it. On 16 measured polarisabilities (of hydrides, halides, three metallocenes and OsO4), ωB97M-V is off by a mean of 0.31 Å³ (3.6%), which passes the limit of 6% that was set beforehand, as do its trends."], "members": [{"member": "Ru(CO)2", "ωB97M-V": 10.3}, {"member": "RuH(CO)2", "ωB97M-V": 10.8}, {"member": "RuH2(CO)2", "ωB97M-V": 10.5}]}]}